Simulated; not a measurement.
{"formula": "Na4BaSb2", "space_group": "R-3m", "property": "refractive index and optical absorption", "method": {"name": "r²SCAN+rVV10 by independent particles, moved to HSE06's gap, without excitons, local fields, phonons or spin–orbit coupling", "program": "dft", "known_error": "In our tests on 54 crystals with direct gaps over 1.2 eV, it missed the refractive index measured below the gap by 3% on average, while Abbe numbers were about a quarter too high, and absorption near the edge was often only half the measured."}, "notes": ["The onsets share the error of HSE06's gap. In our tests on 150 semiconductors to which it gave 1 to 4 eV, HSE06 missed the measured gap by 0.3 eV on average, and was up to about 1 eV too narrow in ionic ones.", "The remaining notes are on the crystal's structure and ground state.", "The gap in r²SCAN+rVV10 is typically 20 to 30% too narrow, by our tests.", "With spin–orbit coupling a gap in r²SCAN+rVV10 is usually too narrow, so it needn't be nearer the real one than the gap without."], "caution": "Some of these results are doubtful; see the notes after them.", "values": {"refractive_index_at_long_wavelengths": 2.87, "electronic_permittivity": 8.26, "refractive_index_at_589_nm": 4.34, "refractive_index_at_589_nm_by_polarisation": {"across c": 4.32, "along c": 4.39}, "birefringence_at_long_wavelengths": 0.051, "birefringence_at_589_nm": 0.069, "abbe_number": null, "onset_of_direct_absorption_at_1_per_μm_eV": 1.49, "onset_above_band_gap_eV": 0.07, "onset_of_direct_absorption_at_10_per_μm_eV": 2.11, "direct_absorption_at_589_nm_per_μm": 9.3, "efficiency_of_an_ideal_solar_cell_0.5_μm_thick_by_direct_absorption_percent": 30.0}, "structure": {"cell": {"a": 5.267, "c": 27.175}, "sites": [["Na", "6c", 0, 0, 0.1376], ["Na", "6c", 0, 0, 0.418], ["Ba", "3a", 0, 0, 0], ["Sb", "6c", 0, 0, 0.2543]], "relaxed_in": "r²SCAN+rVV10", "starting_structure": "a calculated one from the Alexandria database"}, "ground_state": {"method": "r²SCAN+rVV10", "program": "dft", "energy_above_hull_meV_per_atom": 13, "magnetic_order": "none"}, "notes_on_the_results": {"notes": ["Every transition is moved up by 0.05 eV, which makes the least direct gap 1.44 eV, as in HSE06. That is also its band gap, to within 0.02 eV.", "The transition across r²SCAN+rVV10's least direct gap, at Γ, is allowed: its Kane energy 2|p|²/m is 3.91 eV, as a mean over polarisations (0.00 across c and 12 along c). Another strong transition lies only 0.03 eV higher, and isn't counted.", "The polarisations' onsets lie close together: their spread, from where one reaches 1 per μm to where all do, is 0.08 eV.", "Up to 8 eV, the mean ε₂, smoothed by 0.1 eV, has a peak of 14 at 2.4 eV.", "Light of 589 nm lies above the direct gap, so the index there is the real part of a complex one, which we haven't tested and which can change fast with the wavelength. The mean index doesn't rise from 656 nm to 486, where it is 3.67 and 3.63, so it has no Abbe number.", "Sunlight (AM1.5G) offers 32.0 mA/cm² above the band gap of 1.42 eV, of which a film 500 nm thick on a mirror, with no reflection at its front, absorbs 29.1. With only the radiative loss of a perfect absorber with that gap, a film's efficiency would be 30.0%.", "Spin–orbit coupling, which is left out, narrows the least direct gap by 0.18 eV, and may move the onsets by as much. The absorption at 589 nm could then be much stronger."]}, "run_times": {"this_property": ["HSE06 single point with band energies (7 atoms, 75 k-points, bands at 4 k-points): 14 s on 16 vCPUs (AMD EPYC).", "r²SCAN+rVV10 single point with independent-particle optics (7 atoms, 81 k-points, 82 bands, k·p interpolation between the k-points): 39 s on 4 vCPUs (Intel Xeon).", "r²SCAN+rVV10 single point with independent-particle optics (7 atoms, 81 k-points, 1 k-point for the optics, 17 empty bands): 22 s on 4 vCPUs (Intel Xeon).", "Together these used 7.8 vCPU-minutes."]}}